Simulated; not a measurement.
{"formula": "LuNi", "space_group": "Pnma", "property": "relaxed structure and ground state", "method": {"name": "BLYP", "program": "dft", "in_general": "The crystal is relaxed with density functional theory in a plane-wave PAW code, using BLYP, a GGA functional, with spin. DFT starts from a learned potential's guess (PET-MAD or PET-OMat) where that lies near the starting structure, and from the starting structure too where the guess goes far. A few collinear magnetic orders are tried wherever a moment survives, and the relaxation keeps the starting symmetry unless such an order lowers it. All this is at 0 K, for perfectly ordered crystals, without zero-point energy, spin–orbit coupling, a Hubbard U or long-range dispersion forces."}, "values": {"volume_Å3_per_atom": 19.52, "density_g_per_cm3": 9.94, "formation_energy_eV_per_atom": -0.599, "band_gap_eV": 0.0, "magnetic_order": "none"}, "structure": {"cell": {"a": 7.021, "b": 4.127, "c": 5.39}, "sites": [["Lu", "4c", 0.1799, 0.25, 0.1328], ["Ni", "4c", 0.0383, 0.25, 0.6314]], "relaxed_in": "BLYP", "starting_structure": "a calculated one from the Materials Project", "before_relaxation": {"space_group": "Pnma", "cell": {"a": 6.887, "b": 4.015, "c": 5.297}, "sites": [["Lu", "4c", 0.1798, 0.25, 0.1321], ["Ni", "4c", 0.0355, 0.25, 0.626]]}}, "notes_on_the_results": {"notes": ["Relaxed LuNi: space group Pnma, 8 atoms in the primitive cell, 19.52 Å³ per atom, 9.94 g/cm³", "Neighbours: Lu has 7 Ni at 2.86 to 2.89 Å and 6 Lu (4 at 3.53 and 2 at 3.56 Å). Ni has 2 Ni at 2.56 Å (107° apart) and 7 Lu at 2.86 to 2.89 Å.", "Formation energy: −0.599 eV per atom, from hcp Lu (space group P6_3/mmc) and ferromagnetic fcc Ni (space group Fm-3m).", "Magnetism: no moments. No lower state came from starting with parallel or opposed spins.", "Band gap (BLYP): none, so it is a metal. The density of states at the Fermi level, averaged over about 0.1 eV, is 0.63 per eV per atom."]}, "run_times": {"this_calculation": ["BLYP single point, 11 runs (8 atoms): from 6 s (210 k-points, light settings) to 18 s (210 k-points, spin-polarised, light settings) on 4 vCPUs, summing to 2.1 min.", "BLYP single point, 2 runs (16 atoms, spin-polarised, light settings): 10 s (112 k-points) and 13 s (128 k-points) on 16 vCPUs.", "BLYP relaxation (8 atoms, 280 k-points, 7 steps): 21 s on 4 vCPUs (AMD EPYC).", "BLYP single point with band energies (8 atoms, 280 k-points, bands at 250 k-points): 30 s on 4 vCPUs (AMD EPYC).", "Together these used 18 vCPU-minutes."]}}